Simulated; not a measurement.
{"formula": "Na2TlSb", "space_group": "Fm-3m", "property": "Bader charges", "method": {"name": "r²SCAN+rVV10, with Bader's analysis of the density", "program": "our DFT code", "known_error": "In our tests on over 100 crystals, our DFT code's and VASP's mean charges of an element differed by 0.01 e in the median, and by about 0.3 e at most, in perchlorates, where our DFT code's match a calculation with all the electrons."}, "notes": ["A Bader charge is not an oxidation state: in a salt it's usually smaller, and in an alloy it also counts how the atoms share the space.", "Our own script averages the atoms' charges, and gives any maximum of the density on a bond between two like atoms of a non-metal or metalloid to those atoms.", "The values leave out spin–orbit coupling.", "The remaining notes are on the crystal's structure and ground state.", "The ground state's two gaps alone don't show whether spin–orbit coupling has inverted the bands.", "Without spin–orbit coupling, a narrow gap in r²SCAN+rVV10 of a compound of Sb, Te, Hg or Tl can be too wide as well as too narrow.", "With spin–orbit coupling a gap in r²SCAN+rVV10 is usually too narrow, unless the bands are inverted, so it needn't be nearer the real one than the gap without."], "structure": {"cell": {"a": 7.487}, "sites": [["Na", "8c", 0.25, 0.25, 0.25], ["Tl", "4a", 0, 0, 0], ["Sb", "4b", 0.5, 0.5, 0.5]], "relaxed_in": "r²SCAN+rVV10", "starting_structure": "a calculated one from the Materials Project"}, "values": {"mean_charges_e": {"Na": 0.8, "Tl": -0.1, "Sb": -1.5}, "mean_basin_volumes_Å3": {"Na": 9.6, "Tl": 35.5, "Sb": 50.3}}, "ground_state": {"method": "r²SCAN+rVV10", "program": "our DFT code", "energy_above_hull_meV_per_atom": 10, "magnetic_order": "none"}, "notes_on_the_results": {"notes": ["The remaining notes are on the crystal's structure and ground state.", "The crystal lies 10 meV per atom above another structure of this formula, one from OQMD in space group Pmmn."]}, "run_times": {"this_property": ["Our DFT code, r²SCAN+rVV10 single point with Bader charges (4 atoms, 7×7×7 k-mesh): 5 s on 4 vCPUs (Intel Xeon)."]}}